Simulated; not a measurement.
{"formula": "Ta4CoSi", "space_group": "P4/mcc", "property": "Bader charges", "method": {"name": "r²SCAN, with Bader's analysis of the density", "program": "our DFT code", "known_error": "In our tests on over 100 crystals, our DFT code's and VASP's mean charges of an element differed by 0.01 e in the median, and by about 0.3 e at most, in perchlorates, where our DFT code's match a calculation with all the electrons."}, "notes": ["A Bader charge is not an oxidation state: in a salt it's usually smaller, and in an alloy it also counts how the atoms share the space.", "Our own script averages the atoms' charges, and gives any maximum of the density on a bond between two like atoms of a non-metal or metalloid to those atoms.", "Electrons between the atoms, as in an electride, count as an atom's unless the density has a maximum there.", "The values leave out spin–orbit coupling.", "The remaining notes are on the crystal's structure and ground state.", "r²SCAN puts the magnetic metals Cr, Fe and Co too low in energy beside many of their compounds, so one that has been made can seem unstable, most of all where that element is among its competing phases."], "caution": "The crystal's structure or ground state is in some doubt; see the notes after the results.", "values": {"mean_charges_e": {"Ta": 0.68, "Co": -1.42, "Si": -1.31}, "mean_basin_volumes_Å3": {"Ta": 16.0, "Co": 14.1, "Si": 16.8}}, "structure": {"cell": {"a": 6.172, "c": 4.97}, "sites": [["Ta", "8m", 0.1518, 0.3307, 0], ["Co", "2a", 0, 0, 0.25], ["Si", "2c", 0.5, 0.5, 0.25]], "relaxed_in": "r²SCAN", "starting_structure": "a calculated one, made by putting other elements into a structure from the Materials Project or the Crystallography Open Database and relaxing it with the learned potential PET-OMat"}, "ground_state": {"method": "r²SCAN", "program": "our DFT code", "energy_above_hull_meV_per_atom": 25, "magnetic_order": "none"}, "notes_on_the_results": {"notes": ["The remaining notes are on the crystal's structure and ground state.", "The crystal lies 25 meV per atom above another structure of this formula, one from OQMD in space group I422."]}, "run_times": {"this_property": ["Our DFT code, r²SCAN single point with Bader charges (12 atoms, 448 k-points): 71 s on 4 vCPUs (AMD EPYC)."]}}